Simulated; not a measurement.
{"formula": "V5O9", "space_group": "P1", "property": "relaxed structure and formation energy", "method": {"name": "r²SCAN+U (U = 1 eV on V)", "program": "dft", "known_error": "On oxides and halides with a U in our tests, it missed measured formation enthalpies by 0.03 eV per atom and volumes by 1% on average. Its competing phases and elements may have used any of our builds. Put on one zero, their energies agreed within 0.13 meV per atom in nine of ten, but about one magnetic run in fifty ended in another state."}, "notes": ["A learned potential took the relaxation's first steps, and DFT finished it. No distortion of lower symmetry was looked for, except any that an order of spins or orbitals brings, so the crystal may be unstable against one.", "The hull is built from a list of measured and predicted phases of these elements, in the same method. Most of those were relaxed by a learned potential and then loosely by DFT, which in a few left the potential's cell as it was.", "The energies of the metals with a U, and of O₂, F₂ and Cl₂, each have a shift that is fitted to measured formation enthalpies.", "A label such as V1 counts that element's sites, in the structure's order.", "The formation energy is relative to V's fitted energy and O₂'s fitted energy.", "In our tests on oxides, the gap in r²SCAN with a U missed measured ones by 0.5 eV on average, and was about as often too wide as too narrow.", "r²SCAN+U can choose the wrong magnetic order, or give one to a crystal that really has none."], "caution": "Some of these results are doubtful; see the notes after them.", "values": {"formation_energy_eV_per_atom": -2.499, "energy_above_hull_meV_per_atom": 0, "band_gap_eV": 0.31, "gap_is_direct": false, "least_direct_gap_eV": 0.36, "density_g_per_cm3": 4.66, "volume_Å3_per_atom": 10.14, "magnetic_order": "ferromagnetic", "kind_of_order_is_decided_in_this_method": true, "net_moment_μB_per_formula_unit": 7.0, "dimensions_of_bonding": 3, "is_polar": true, "nearest_neighbours_Å": {"V–O": 1.71}, "neighbours": {"V1 and V2": "6 O (1 at 1.71 to 1.72 and 5 at 1.91 to 2.21 Å) [VO₆ octahedron, uneven bonds, angles 74 to 109°]", "V3, V5, V6 and V10": "6 O at 1.73 to 2.20 Å [VO₆ octahedron, uneven bonds, angles 74 to 109°]", "V4": "6 O at 1.92 to 1.98 Å [VO₆ octahedron, angles 80 to 100°]", "V7 and V9": "6 O at 1.73 to 2.20 Å [VO₆ octahedron, uneven bonds, angles 78 to 102°]", "V8": "6 O at 1.90 to 2.08 Å [VO₆ octahedron, angles 81 to 100°]", "O1, O2, O3, O6, O8, O9 and O10": "3 V at 1.87 to 1.98 Å", "O4, O5 and O7": "3 V (1 at 1.71 to 1.73 and 2 at 1.98 to 2.20 Å)", "O11, O13, O14, O16 and O18": "4 V at 1.94 to 2.21 Å", "O12 and O17": "3 V (1 at 1.73 to 1.75 and 2 at 1.99 to 2.02 Å)", "O15": "4 V at 1.97 to 2.11 Å"}, "shortest_distances_of_other_pairs_Å": {"V–V": 2.78}, "lowest_mixture_of_other_formulas": [{"formula": "V6O11", "space_group": "P-1", "share_of_atoms": 0.607, "formation_energy_eV_per_atom": -2.491, "structure_is_from": "the Materials Project"}, {"formula": "V4O7", "space_group": "P-1", "share_of_atoms": 0.393, "formation_energy_eV_per_atom": -2.505, "structure_is_from": "the Materials Project"}], "energy_above_that_mixture_meV_per_atom": -2}, "measured": ["Measured at an unlisted temperature, in space group P-1: a = 5.472 Å, b = 7.002 Å, c = 8.352 Å, α = 69.50°, β = 75.09° and γ = 71.01° (Journal of Solid State Chemistry, 1991; COD 1008536). The relaxed volume is 1.5% larger. The relaxed crystal is less symmetric than the measured one: its cell's shape differs by strains of up to 1.9%, and its atoms are displaced by up to 0.10 Å.", "The measured enthalpy of formation is −2.512 eV per atom, at 298 K, for the crystal whose published structure has space group P-1 (quoted by Yang et al., Calphad: Computer Coupling of Phase Diagrams and Thermochemistry, 2015).", "A measured enthalpy of formation is usually for about 298 K, and from the elements in their standard states. It includes zero-point motion and the heat that the compound and its elements take up from 0 K, which a calculated formation energy leaves out.", "Measured on V5O9 (phase not stated): band gap 0.2 eV (insulating phase, below metal-insulator transition).", "Measured on V5O9 (P-1): band gap 0.2 eV.", "Measured on V5O9 (P-1): formation enthalpy -3393 kJ/mol (powder, 298.15 K, combustion calorimetry).", "Measured on V5O9 (P-1): formation enthalpy -3393 kJ/mol, or -2.512 eV/atom (powder, 298.15 K, combustion calorimetry).", "Measured on V5O9 (P-1): formation enthalpy -3380.4 kJ/mol (298 K).", "Measured on V5O9 (P-1): volume 9.99 Å³/atom (diffraction).", "Measured on V5O9 (P-1): volume 10.00 Å³/atom (diffraction)."], "structure": {"cell": {"a": 5.526, "b": 6.953, "c": 8.396, "alpha": 70.44, "beta": 74.4, "gamma": 71.83}, "sites": [["V", "1a", 0, 0, 0], ["V", "1a", 0.0072, 0.4935, 0.0093], ["V", "1a", 0.2795, 0.1852, 0.5772], ["V", "1a", 0.2785, 0.6793, 0.5817], ["V", "1a", 0.5436, 0.8615, 0.161], ["V", "1a", 0.5555, 0.3557, 0.1603], ["V", "1a", 0.6389, 0.3403, 0.7796], ["V", "1a", 0.6372, 0.8236, 0.7958], ["V", "1a", 0.9133, 0.0202, 0.3887], ["V", "1a", 0.9241, 0.5321, 0.3704], ["O", "1a", -0.0056, 0.6831, 0.7843], ["O", "1a", 0.0219, 0.7202, 0.4483], ["O", "1a", 0.1831, 0.9818, 0.5077], ["O", "1a", 0.2153, 0.9748, 0.1641], ["O", "1a", 0.2507, 0.9916, 0.8274], ["O", "1a", 0.2896, 0.3678, 0.3512], ["O", "1a", 0.3301, 0.3797, 1.0036], ["O", "1a", 0.3651, 0.3745, 0.6667], ["O", "1a", 0.5252, 0.6401, 0.7231], ["O", "1a", 0.5525, 0.674, 0.3842], ["O", "1a", 0.5891, 0.6455, 0.047], ["O", "1a", 0.6513, 0.029, 0.5602], ["O", "1a", 0.6863, 0.0276, 0.9107], ["O", "1a", 0.6978, 0.0438, 0.2175], ["O", "1a", 0.8574, 0.3096, 0.9497], ["O", "1a", 0.8726, 0.3309, 0.2594], ["O", "1a", 0.8977, 0.3305, 0.6093], ["O", "1a", 0.9623, 0.7158, 0.1194]], "relaxed_in": "r²SCAN+U (U = 1 eV on V)", "before_relaxation": {"source": "a calculated one from the Materials Project", "space_group": "P1", "cell": {"a": 5.629, "b": 7.11, "c": 8.581, "alpha": 69.8, "beta": 74.46, "gamma": 70.96}, "sites": [["V", "1a", 0, 0, 0], ["V", "1a", 0.0053, 0.4918, 0.0104], ["V", "1a", 0.2726, 0.1773, 0.5779], ["V", "1a", 0.2831, 0.6712, 0.5862], ["V", "1a", 0.5541, 0.8552, 0.1594], ["V", "1a", 0.5627, 0.3509, 0.1572], ["V", "1a", 0.6211, 0.3467, 0.7811], ["V", "1a", 0.6405, 0.8274, 0.7967], ["V", "1a", 0.9184, 0.016, 0.3846], ["V", "1a", 0.9338, 0.5262, 0.3733], ["O", "1a", 0.0008, 0.6825, 0.7871], ["O", "1a", 0.026, 0.7141, 0.444], ["O", "1a", 0.1876, 0.9805, 0.4981], ["O", "1a", 0.2212, 0.9678, 0.161], ["O", "1a", 0.2516, 0.9847, 0.8282], ["O", "1a", 0.2842, 0.374, 0.3412], ["O", "1a", 0.3351, 0.3791, 0.998], ["O", "1a", 0.3746, 0.3578, 0.6657], ["O", "1a", 0.5445, 0.6342, 0.7262], ["O", "1a", 0.5782, 0.659, 0.3801], ["O", "1a", 0.6012, 0.6418, 0.0457], ["O", "1a", 0.6541, 0.0253, 0.5536], ["O", "1a", 0.6891, 0.0285, 0.9104], ["O", "1a", 0.7057, 0.0374, 0.2138], ["O", "1a", 0.8609, 0.308, 0.9476], ["O", "1a", 0.8795, 0.3234, 0.2574], ["O", "1a", 0.8979, 0.335, 0.5981], ["O", "1a", 0.965, 0.7103, 0.1225]]}}, "notes_on_the_results": {"notes": ["Through its 6 O, each V shares a face with 0 to 1 V, edges with 2 to 3 V, and corners with 7 to 8 V (V–O–V 119 to 138°).", "Another structure of this formula, a measured one (COD 1008515) in space group P-1, is level with the crystal, and has nearly the same volume.", "Occupations of the d shells' natural orbitals, out of 1 for each spin, with U = 1 eV on V: V1, majority 0.96, 0.36, 0.32, 0.30, 0.27 and minority 0.29, 0.25, 0.19, 0.16, 0.09; V2, majority 0.95, 0.38, 0.35, 0.29, 0.25 and minority 0.29, 0.25, 0.18, 0.16, 0.10; V3, majority 0.95, 0.84, 0.32, 0.24, 0.19 and minority 0.24, 0.21, 0.11, 0.08, 0.07; V4, majority 0.96, 0.37, 0.33, 0.32, 0.25 and minority 0.28, 0.27, 0.14 × 2, 0.09. Other sites are left out.", "The electrons with a U may settle in several states, and this is the lowest that a search found in this cell.", "The band gap is indirect, from the zone-boundary point k = (0.5, 0.5, 0) to a point near k = (0.4, 0.19, 0.16). Both edges of the gap belong to the majority spin. The least direct gap within one spin lies at a point near k = (0.46, 0.43, 0.17). Here k is in the reciprocal axes of the conventional cell."]}, "run_times": {"relaxation_and_ground_state": ["The learned potential PET-OMat, first guess at the structure, which DFT may not use (28 atoms): 16 s on 4 vCPUs (AMD EPYC).", "r²SCAN+U single point, 61 runs: from 13 s (28 atoms, 24 k-points, spin-polarised, light settings) to 2.3 min (56 atoms, 84 k-points, spin-polarised) on 16 vCPUs, summing to 54 min.", "r²SCAN+U search for the lowest filling of the orbitals, 2 runs (28 atoms, 12 k-points, spin-polarised, light settings): 55 s to 2.8 min each on 4 vCPUs (AMD EPYC).", "r²SCAN+U single point, 2 runs (28 atoms, 36 k-points, spin-polarised): 83 s to 1.9 min each on 16 vCPUs (AMD EPYC).", "r²SCAN+U relaxation, 10 runs (spin-polarised): from 2.1 min (28 atoms, 80 k-points, 9 steps) to 5.5 min (56 atoms, 48 k-points, 8 steps) on 16 vCPUs (AMD EPYC), summing to 31 min.", "r²SCAN+U single point with band energies, 3 runs (28 atoms, 168 k-points, spin-polarised): from 95 s (bands at 15 k-points) to 2.8 min (bands at 247 k-points) on 16 vCPUs (AMD EPYC), summing to 6.3 min.", "Together these used 26 vCPU-hours."]}}